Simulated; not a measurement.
{"formula": "SrZnIrO5", "space_group": "C2/c", "property": "electronic permittivity and Born charges", "method": {"name": "HSE06 perturbation theory, with the ions held, on the structure from r²SCAN, in its magnetic order", "program": "dft", "known_error": "In our tests of HSE06 on 15 magnetic insulators, beside four in which it gave no value or didn't finish, the electronic permittivity was typically 6% from the measured one, and no crystal's mean error was much over 10%, except in two compounds of Eu, whose values were 20 and 51% too high, but no tested crystal had a moment on a 4d or 5d metal."}, "notes": ["The indices and the reflectance, at normal incidence, hold well below the gap and above the vibrations, and the polarisability is by Clausius and Mossotti's relation. A single permittivity is a mean over directions, and the single index and the reflectance follow from the mean electronic permittivity. The principal indices are listed lowest first, and the birefringence is their spread.", "Tensors have x along a and y in the plane of a and b, and a Born tensor is that of the atom at its site's listed position, with a row for each direction of the field. An element's sites are numbered in the structure's order.", "The structure's stability wasn't tested in HSE06.", "The values leave out spin–orbit coupling.", "The remaining notes are on the crystal's structure and ground state.", "With spin–orbit coupling a gap in r²SCAN is usually too narrow, so it needn't be nearer the real one than the gap without.", "The magnetic orders were compared without spin–orbit coupling, which is strong on Ir, and can change which is lowest.", "r²SCAN can choose the wrong magnetic order, or give one to a crystal that really has none."], "caution": "Some of these results are doubtful; see the notes after them.", "values": {"electronic_permittivity": 6.69, "refractive_index": 2.59, "principal_refractive_indices": [2.478, 2.487, 2.785], "birefringence": 0.307, "reflectance_below_the_gap": 0.196, "electronic_polarisability_Å3_per_formula_unit": 16.3, "electronic_permittivity_tensor": [[6.24, 0, -0.39], [0, 6.19, 0], [-0.39, 0, 7.66]], "born_charges_e": [{"site": "Sr", "mean": 2.7, "tensor": [[3.08, 0, 0.32], [0, 2.79, 0], [0.72, 0, 2.24]]}, {"site": "Zn", "mean": 2.83, "tensor": [[2.49, 0, 1.07], [0, 3.45, 0], [-0.15, 0, 2.56]]}, {"site": "Ir", "mean": 8.03, "tensor": [[7.52, -0.37, -1.7], [0.69, 6.31, -0.06], [-0.63, 1.63, 10.26]]}, {"site": "O1", "mean": -3.44, "tensor": [[-1.82, 0, 2.13], [0, -1.63, 0], [2.32, 0, -6.86]]}, {"site": "O2", "mean": -2.42, "tensor": [[-1.67, -0.17, 0.03], [-0.61, -3.56, -0.48], [-0.24, -1.24, -2.04]]}, {"site": "O3", "mean": -2.64, "tensor": [[-3.96, -0.81, -0.94], [-1.18, -1.9, -0.49], [-0.89, -0.48, -2.06]]}]}, "structure": {"cell": {"a": 6.605, "b": 9.383, "c": 7.229, "beta": 111.18}, "sites": [["Sr", "4e", 0, 0.3392, 0.25], ["Zn", "4e", 0, 0.6876, 0.25], ["Ir", "4a", 0, 0, 0], ["O", "4e", 0, 0.069, 0.25], ["O", "8f", 0.1, 0.1883, 0.5923], ["O", "8f", 0.2021, 0.4419, 0.9364]], "relaxed_in": "r²SCAN", "starting_structure": "a calculated one from the Alexandria database"}, "ground_state": {"method": "r²SCAN", "program": "dft", "energy_above_hull_meV_per_atom": 29, "magnetic_order": "antiferromagnetic"}, "notes_on_the_results": {"notes": ["Where the gap without exact exchange is narrow or closed, as it is here, HSE06's electronic permittivity can be far off.", "The remaining notes are on the crystal's structure and ground state.", "The ground state's band edges weren't searched for again with spin–orbit coupling, so its gap with that may be too wide.", "Without a U, the gap in r²SCAN of a compound with moments on an open d shell can be several times too narrow."]}, "run_times": {"this_property": ["HSE06 single point (32 atoms, 24 k-points, spin-polarised): 76 s on 16 vCPUs (AMD EPYC).", "HSE06 DFPT permittivity and Born charges with their ground state (32 atoms, 24 k-points, further k-points of its own for the field's response, spin-polarised): 32 min on 32 vCPUs (Intel Xeon).", "Together these used 18 vCPU-hours."]}}